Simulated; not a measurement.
{"formula": "ZnCr2SnO6", "space_group": "R3", "property": "magnetic ordering temperature, exchange couplings and magnons", "method": {"name": "r²SCAN+U (U = 1 eV on Cr) fit to collinear orders' energies, with a classical Monte Carlo", "program": "The DFT code and UppASD 6.0.2", "known_error": "On oxides and fluorides with a U it was mostly too low, and came within a quarter of the measured ordering temperature for 7 of 9 in our first test but only 1 of 11 in a second, where it gave 0.1 to 2 times the measured one, and it was far too high for a ferromagnetic iodide."}, "notes": ["The couplings are from the energies of collinear orders, with the relaxed crystal held. 17 runs were made, in cells of up to 20 atoms. The k-meshes have 49 to 98 points.", "The Curie–Weiss temperature is much rougher than an ordering temperature, and can have the wrong sign where couplings compete.", "A coupling's neighbours are the number of such pairs that an atom of its first site has, on average.", "With the same couplings, quantum spins S would have mean-field and Curie–Weiss temperatures (S + 1)/S times as large as these classical ones.", "With a U the couplings and magnons may still be too strong. Classical spins order too low, which can hide that in the temperature.", "An element's sites are numbered as they come in the structure.", "The values leave out spin–orbit coupling.", "The remaining notes are on the crystal's structure and ground state.", "In our tests on oxides, the gap in r²SCAN with a U missed measured ones by 0.5 eV on average, and was about as often too wide as too narrow.", "r²SCAN+U can choose the wrong magnetic order, or give one to a crystal that really has none."], "structure": {"cell": {"a": 5.142, "c": 13.744}, "sites": [["Zn", "3a", 0, 0, 0], ["Cr", "3a", 0, 0, 0.2149], ["Cr", "3a", 0, 0, 0.7165], ["Sn", "3a", 0, 0, 0.5111], ["O", "9b", 0.0388, 0.6853, 0.7877], ["O", "9b", 0.047, 0.3574, 0.2858]], "relaxed_in": "r²SCAN+U (U = 1 eV on Cr)", "starting_structure": "a calculated one from the Alexandria database"}, "values": {"curie_temperature_K": 34, "mean_field_temperature_K": 51, "curie_weiss_temperature_K": 51, "model_keeps_the_order": true, "magnon_bandwidth_meV": 20, "spin_wave_stiffness_meV_Å2": 17, "exchange_stiffness_pJ_per_m": 0.39, "mean_spins_with_what_they_induce_μB": {"Cr1": 3.0, "Cr2": 3.0}, "chief_couplings": [{"pair": "Cr1–Cr2", "distance_Å": 3.74, "neighbours": 3, "J_meV": 2.27}, {"pair": "Cr1–Cr2", "distance_Å": 3.76, "neighbours": 3, "J_meV": 2.8}, {"pair": "Cr1–Cr2", "distance_Å": 6.36, "neighbours": 3, "J_meV": -0.07}, {"pair": "Cr1–Cr2", "distance_Å": 6.37, "neighbours": 3, "J_meV": -0.03}, {"pair": "Cr1–Cr1", "distance_Å": 5.14, "neighbours": 6, "J_meV": -0.38}, {"pair": "Cr1–Cr1", "distance_Å": 7.5, "neighbours": 6, "J_meV": 0.04}, {"pair": "Cr2–Cr2", "distance_Å": 5.14, "neighbours": 6, "J_meV": -0.16}, {"pair": "Cr2–Cr2", "distance_Å": 5.46, "neighbours": 6, "J_meV": -0.16}, {"pair": "Cr2–Cr2", "distance_Å": 7.5, "neighbours": 6, "J_meV": 0.05}]}, "ground_state": {"method": "r²SCAN+U", "program": "dft", "energy_above_hull_meV_per_atom": 104, "magnetic_order": "ferromagnetic"}, "notes_on_the_results": {"notes": ["They are fitted to E = −Σ J e·e over pairs of unit vectors, so a positive J favours parallel spins. There are 10 couplings, out to 7.5 Å, which take in those of longer bonds. Of the couplings, 1 is too small to tell from none, and taken as none. The fit has no separate term for 2 bonds within that reach, the shortest at 6.85 Å, so their couplings are either missing or taken in by others. The fit misses the energies by 0.02 meV per spin, where those energies span 15 meV per spin.", "All of one atom's couplings add up to: Cr1 +12.9, Cr2 +13.3 meV.", "In the model this order is stable against every small turn, so no spiral, canting or other order lies lower.", "The magnons are from linear spin-wave theory without anisotropy. Their stiffness is the geometric mean of three principal values that run from 14 to 24 meV Å²."]}, "run_times": {"this_property": ["r²SCAN+U single point, 7 runs (spin-polarised): from 12 s (10 atoms, 98 k-points) to 22 s (20 atoms, 49 k-points) on 4 vCPUs (AMD EPYC), summing to 2.0 min.", "r²SCAN+U single point, 10 runs (20 atoms, spin-polarised): from 13 s (54 k-points) to 21 s (60 k-points) on 16 vCPUs (AMD EPYC), summing to 2.7 min.", "UppASD, classical Heisenberg Monte Carlo temperature scan with the model's ground state and spin waves (2 spins and 27 couplings per cell, supercells of some thousands of spins): 16 s on 16 vCPUs (Intel Xeon).", "Together these used 55 vCPU-minutes."]}}